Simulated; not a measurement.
{"material": "Na₀.₅Ag₀.₅SbO₃/SrTiO₃ on SrTiO₃(001)", "family": "junctions of perovskite oxides", "design": {"substrate": "SrTiO3", "face": "001", "first": "Na0.5Ag0.5SbO3", "second": "SrTiO3"}, "junction": "Na₀.₅Ag₀.₅SbO₃/SrTiO₃ on SrTiO₃(001)", "structure": "perovskite", "substrate": "SrTiO₃", "face": "(001)", "method": {"program": "dft", "version": "0.2.0 for most permittivities and relaxations of superlattices", "settings": "PAW at 520 eV. Each layer is relaxed in r²SCAN as a strained bulk crystal. Its band edges are those of a dielectric-dependent hybrid, which is PBE0 with its share of exact exchange set once to the inverse of the layer's electronic permittivity in r²SCAN. r²SCAN adds the shifts from a finer k-mesh and from spin–orbit coupling. The potentials at the atoms of an r²SCAN superlattice line up the two layers, whose middles are held while the interfaces relax, and the barriers are the mean of its two interfaces'."}, "check_against_measurements": {"summary": "The barrier for holes was compared with five measured junctions (Schafranek et al., 2011; Treske et al., 2015; Baniecki et al., 2017; Kim et al., 2019; Hoffmann et al., 2026), which are too few for a verdict. Two of the five are photoemission values that their authors think 0.3 and 0.4 eV too small, and two more junctions were left out since laboratories disagree. Its mean error was 0.58 eV in a value, more than the measured values' mean size of 0.34 eV, and 0.43 eV in a change between two junctions, which beats predicting no change (0.73 eV) only through one of the five. Two barriers calculated as 1.1 eV were measured as 0.16 and 0.30 eV, and one calculated as −0.54 eV as 0.15 eV. HSE06, which hadn't been chosen beforehand, did better on the same five, with 0.37 eV in a value and 0.16 eV in a change. The barrier for electrons did worse than predicting no change, with a mean error of 1.2 eV on six junctions, whose values were derived from valence offsets and gaps, or from tunnelling fits that their authors call underestimates (Kim et al., 2017 and 2019; Cho et al., 2021). Alloys and the gaps are unchecked.", "properties": {"barrier for holes": {"bar": "missed, with too few cases, an error in a change of 0.43 eV, against a bar of 0.35 and 0.73 for predicting no change, and an error in a value of 0.58 eV, against a bar of 0.17", "least_change_taken_as_resolved": "0.75 eV"}}, "failed": {"barrier for electrons": "an error in a change of 0.83 eV, against a bar of 0.13 and 0.27 for predicting no change"}}, "warnings": "An alloy is one small ordered cell, the interfaces are undoped, and the atoms don't vibrate. Whether a layer could be grown, or would relax its strain, separate or take another structure, is untested. Each bulk layer keeps a centre of inversion, so a ferroelectric is calculated unpolarised. The superlattice's free planes can polarise. In five junctions with a titanate, barring their moves in the plane changed the r²SCAN line-up by up to 0.05 eV. Relaxed in the DFT code's r²SCAN, eleven alloys' lattice constants lay from 0.1% below to 0.8% above the interpolated ones, so an alloy's strains can be out by that much. Two B cations in equal amounts are in rock-salt order, whose gap may be far from a random alloy's. The layers share an AO plane at one interface and a BO₂ plane at the other, and the barriers are the mean of the two. Those planes leave no charge even where the cations' valences differ, so any electron gas is left out.", "definitions": "The barrier for electrons is the second layer's conduction edge less the first's, and that for holes is the first's valence edge less the second's. Of the four methods, the last is the result, and the only one that the check against measurements speaks of. The substrate only sets the lattice in the plane. Strain is positive under tension, against a lattice that in an alloy is interpolated linearly between calculated ones.", "barriers_from_the_first_layer_into_the_second_eV": {"r²SCAN": {"electrons": 1.408, "holes": 0.439}, "HSE06": {"electrons": 1.826, "holes": 0.213}, "dielectric-dependent hybrid": {"electrons": 1.702, "holes": 0.129}, "that hybrid with spin–orbit coupling": {"electrons": 1.687, "holes": 0.183}}, "calculated_alignment": "straddling (type I)", "layers": [{"material": "Na₀.₅Ag₀.₅SbO₃", "is_an_ordered_model_of_an_alloy": true, "strains_along_the_cell_vectors_in_the_plane_percent": [0.91, 0.91], "principal_strains_in_the_plane_percent": [0.91, 0.91], "strain_along_the_growth_percent": -0.35, "mean_bonds_A": {"Sb–O": 1.996}, "mean_B_O_B_angles_degrees": {"in the plane": 155.0, "across the plane": 152.2}, "electronic_permittivity_r2scan": 5.03, "share_of_exact_exchange": 0.199, "orbitals_of_the_edges_r2scan": {"valence": {"O 2s": 0.006, "O 2p": 0.425, "Sb 5s": 0.005, "Ag 4d": 0.563}, "conduction": {"O 2s": 0.175, "O 2p": 0.425, "Sb 5s": 0.273, "Na 3s": 0.045, "Ag 5s": 0.049, "Ag 4d": 0.031}}, "gap_eV": {"r²SCAN": 0.459, "HSE06": 1.345, "dielectric-dependent hybrid": 1.627, "that hybrid with spin–orbit coupling": 1.577}, "structure_before_relaxing_A": {"symbols": ["O", "O", "O", "O", "O", "O", "O", "O", "O", "O", "O", "O", "Sb", "Sb", "Sb", "Sb", "Na", "Ag", "Na", "Ag"], "cell": [[5.524, 0.0, 0.0], [0.0, 5.524, 0.0], [0.0, 0.0, 7.698883]], "positions": [[1.2429, 1.5191, -0.192482], [4.0049, 1.2429, 0.192482], [1.5191, 4.2811, -0.192482], [4.2811, 4.0049, 0.192482], [0.276186, 0.0, 1.924721], [2.485814, 2.762, 1.924721], [1.2429, 1.5191, 4.041924], [4.0049, 1.2429, 3.65696], [1.5191, 4.2811, 4.041924], [4.2811, 4.0049, 3.65696], [-0.276186, 0.0, 5.774163], [3.038186, 2.762, 5.774163], [0.0, 0.0, 0.0], [2.762, 2.762, 0.0], [0.0, 0.0, 3.849442], [2.762, 2.762, 3.849442], [2.762, 0.0, 1.924721], [0.0, 2.762, 1.924721], [2.762, 0.0, 5.774163], [0.0, 2.762, 5.774163]]}, "structure_after_relaxing_A": {"symbols": ["O", "O", "O", "O", "O", "O", "O", "O", "O", "O", "O", "O", "Sb", "Sb", "Sb", "Sb", "Na", "Ag", "Na", "Ag"], "cell": [[5.524, 0.0, 0.0], [0.0, 5.524, 0.0], [0.0, 0.0, 7.714244]], "positions": [[1.222978, 1.535192, 7.327826], [3.918699, 1.166132, 0.284073], [1.605301, 4.357868, 7.430172], [4.301022, 3.988808, 0.386418], [0.468497, 0.134852, 1.928561], [2.297126, 2.795631, 1.928561], [1.222978, 1.535192, 4.24354], [3.918699, 1.166132, 3.573049], [1.605301, 4.357868, 4.141195], [4.301022, 3.988808, 3.470704], [5.055503, -0.134852, 5.785683], [3.226874, 2.728369, 5.785683], [-0.0, -0.0, -0.0], [2.762, 2.762, -0.0], [-0.0, -0.0, 3.857122], [2.762, 2.762, 3.857122], [2.799365, -0.152616, 1.928561], [-0.020765, 2.658908, 1.928561], [2.724635, 0.152616, 5.785683], [0.020765, 2.865092, 5.785683]]}}, {"material": "SrTiO₃", "is_an_ordered_model_of_an_alloy": false, "strains_along_the_cell_vectors_in_the_plane_percent": [0.0, 0.0], "principal_strains_in_the_plane_percent": [0.0, 0.0], "strain_along_the_growth_percent": -0.07, "mean_bonds_A": {"Ti–O": 1.955}, "mean_B_O_B_angles_degrees": {"in the plane": 174.8, "across the plane": 172.7}, "electronic_permittivity_r2scan": 5.65, "share_of_exact_exchange": 0.177, "orbitals_of_the_edges_r2scan": {"valence": {"O 2p": 0.995, "Ti 3d": 0.005}, "conduction": {"Ti 3d": 1.0}}, "gap_eV": {"r²SCAN": 2.306, "HSE06": 3.384, "dielectric-dependent hybrid": 3.457, "that hybrid with spin–orbit coupling": 3.447}, "structure_before_relaxing_A": {"symbols": ["O", "O", "O", "O", "O", "O", "O", "O", "O", "O", "O", "O", "Ti", "Ti", "Ti", "Ti", "Sr", "Sr", "Sr", "Sr"], "cell": [[5.524, 0.0, 0.0], [0.0, 5.524, 0.0], [0.0, 0.0, 7.812]], "positions": [[1.2429, 1.5191, -0.195303], [4.0049, 1.2429, 0.195303], [1.5191, 4.2811, -0.195303], [4.2811, 4.0049, 0.195303], [0.276196, 0.0, 1.953], [2.485804, 2.762, 1.953], [1.2429, 1.5191, 4.101303], [4.0049, 1.2429, 3.710697], [1.5191, 4.2811, 4.101303], [4.2811, 4.0049, 3.710697], [-0.276196, 0.0, 5.859], [3.038196, 2.762, 5.859], [0.0, 0.0, 0.0], [2.762, 2.762, 0.0], [0.0, 0.0, 3.906], [2.762, 2.762, 3.906], [2.762, 0.0, 1.953], [0.0, 2.762, 1.953], [2.762, 0.0, 5.859], [0.0, 2.762, 5.859]]}, "structure_after_relaxing_A": {"symbols": ["O", "O", "O", "O", "O", "O", "O", "O", "O", "O", "O", "O", "Ti", "Ti", "Ti", "Ti", "Sr", "Sr", "Sr", "Sr"], "cell": [[5.524, 0.0, 0.0], [0.0, 5.524, 0.0], [0.0, 0.0, 7.806598]], "positions": [[1.380011, 1.382032, 7.718395], [4.142011, 1.379968, 0.088204], [1.381989, 4.144032, 7.718395], [4.143989, 4.141968, 0.088204], [0.123908, 0.000296, 1.95165], [2.638092, 2.762296, 1.95165], [1.380011, 1.382032, 3.991503], [4.142011, 1.379968, 3.815095], [1.381989, 4.144032, 3.991503], [4.143989, 4.141968, 3.815095], [5.400092, -0.000296, 5.854949], [2.885908, 2.761704, 5.854949], [0.0, -0.0, -0.0], [2.762, 2.762, -0.0], [0.0, -0.0, 3.903299], [2.762, 2.762, 3.903299], [2.764419, -0.000317, 1.95165], [-0.002419, 2.761683, 1.95165], [2.759581, 0.000317, 5.854949], [0.002419, 2.762317, 5.854949]]}}], "superlattice": {"thicknesses_A": {"Na₀.₅Ag₀.₅SbO₃": 21.2, "SrTiO₃": 25.4}, "atoms_held": [1, 3, 6, 8, 11, 14, 17, 20, 23, 26, 29, 31, 34, 36, 39, 42, 45, 48, 51, 53, 56, 59, 63, 66, 70, 73, 76, 79, 82, 85, 89, 92, 95, 98, 102, 105, 108, 111, 115, 118], "structure_before_relaxing_A": {"symbols": ["O", "O", "O", "O", "O", "O", "O", "O", "O", "O", "O", "O", "O", "O", "O", "O", "O", "O", "O", "O", "O", "O", "O", "O", "O", "O", "O", "O", "O", "O", "O", "O", "O", "Sb", "Sb", "Sb", "Sb", "Sb", "Sb", "Sb", "Sb", "Sb", "Sb", "Sb", "Na", "Na", "Na", "Ag", "Ag", "Ag", "Na", "Na", "Ag", "Ag", "Ag", "O", "O", "O", "O", "O", "O", "O", "O", "O", "O", "O", "O", "O", "O", "O", "O", "O", "O", "O", "O", "O", "O", "O", "O", "O", "O", "O", "O", "O", "O", "O", "O", "O", "O", "O", "O", "O", "O", "O", "Ti", "Ti", "Ti", "Ti", "Ti", "Ti", "Ti", "Ti", "Ti", "Ti", "Ti", "Ti", "Ti", "Sr", "Sr", "Sr", "Sr", "Sr", "Sr", "Sr", "Sr", "Sr", "Sr", "Sr", "Sr", "Sr"], "cell": [[5.524, 0.0, 0.0], [0.0, 5.524, 0.0], [0.0, 0.0, 46.585615]], "positions": [[1.222978, 1.535192, 46.199196], [1.222978, 1.535192, 7.327826], [1.222978, 1.535192, 15.04207], [3.918699, 1.166132, 7.998317], [3.918699, 1.166132, 15.712561], [1.605301, 4.357868, 46.301542], [1.605301, 4.357868, 7.430172], [1.605301, 4.357868, 15.144416], [4.301022, 3.988808, 8.100662], [4.301022, 3.988808, 15.814906], [0.468497, 0.134852, 1.928561], [0.468497, 0.134852, 9.642805], [0.468497, 0.134852, 17.357049], [2.297126, 2.795631, 1.928561], [2.297126, 2.795631, 9.642805], [2.297126, 2.795631, 17.357049], [1.222978, 1.535192, 4.24354], [1.222978, 1.535192, 11.957784], [1.222978, 1.535192, 19.672028], [3.918699, 1.166132, 3.573049], [3.918699, 1.166132, 11.287293], [3.918699, 1.166132, 19.001537], [1.605301, 4.357868, 4.141195], [1.605301, 4.357868, 11.855439], [1.605301, 4.357868, 19.569683], [4.301022, 3.988808, 3.470704], [4.301022, 3.988808, 11.184948], [4.301022, 3.988808, 18.899192], [5.055503, 5.389148, 5.785683], [5.055503, 5.389148, 13.499927], [3.226874, 2.728369, 5.785683], [3.226874, 2.728369, 13.499927], [3.226874, 2.728369, 21.214171], [0.0, 0.0, -0.0], [0.0, 0.0, 7.714244], [0.0, 0.0, 15.428488], [2.762, 2.762, 7.714244], [2.762, 2.762, 15.428488], [0.0, 0.0, 3.857122], [0.0, 0.0, 11.571366], [0.0, 0.0, 19.28561], [2.762, 2.762, 3.857122], [2.762, 2.762, 11.571366], [2.762, 2.762, 19.28561], [2.799365, 5.371384, 1.928561], [2.799365, 5.371384, 9.642805], [2.799365, 5.371384, 17.357049], [5.503235, 2.658908, 1.928561], [5.503235, 2.658908, 9.642805], [5.503235, 2.658908, 17.357049], [2.724635, 0.152616, 5.785683], [2.724635, 0.152616, 13.499927], [0.020765, 2.865092, 5.785683], [0.020765, 2.865092, 13.499927], [0.020765, 2.865092, 21.214171], [1.380011, 1.382032, 23.077617], [1.380011, 1.382032, 30.884215], [1.380011, 1.382032, 38.690813], [4.142011, 1.379968, 23.254024], [4.142011, 1.379968, 31.060622], [4.142011, 1.379968, 38.86722], [4.142011, 1.379968, 0.088204], [1.381989, 4.144032, 23.077617], [1.381989, 4.144032, 30.884215], [1.381989, 4.144032, 38.690813], [4.143989, 4.141968, 23.254024], [4.143989, 4.141968, 31.060622], [4.143989, 4.141968, 38.86722], [4.143989, 4.141968, 0.088204], [0.123908, 0.000296, 25.11747], [0.123908, 0.000296, 32.924068], [0.123908, 0.000296, 40.730666], [2.638092, 2.762296, 25.11747], [2.638092, 2.762296, 32.924068], [2.638092, 2.762296, 40.730666], [1.380011, 1.382032, 27.157323], [1.380011, 1.382032, 34.963921], [1.380011, 1.382032, 42.770519], [4.142011, 1.379968, 26.980915], [4.142011, 1.379968, 34.787513], [4.142011, 1.379968, 42.594111], [1.381989, 4.144032, 27.157323], [1.381989, 4.144032, 34.963921], [1.381989, 4.144032, 42.770519], [4.143989, 4.141968, 26.980915], [4.143989, 4.141968, 34.787513], [4.143989, 4.141968, 42.594111], [5.400092, 5.523704, 21.214171], [5.400092, 5.523704, 29.020769], [5.400092, 5.523704, 36.827367], [5.400092, 5.523704, 44.633965], [2.885908, 2.761704, 29.020769], [2.885908, 2.761704, 36.827367], [2.885908, 2.761704, 44.633965], [0.0, 0.0, 23.16582], [0.0, 0.0, 30.972418], [0.0, 0.0, 38.779016], [2.762, 2.762, 23.16582], [2.762, 2.762, 30.972418], [2.762, 2.762, 38.779016], [2.762, 2.762, -0.0], [0.0, 0.0, 27.069119], [0.0, 0.0, 34.875717], [0.0, 0.0, 42.682315], [2.762, 2.762, 27.069119], [2.762, 2.762, 34.875717], [2.762, 2.762, 42.682315], [2.764419, 5.523683, 25.11747], [2.764419, 5.523683, 32.924068], [2.764419, 5.523683, 40.730666], [5.521581, 2.761683, 25.11747], [5.521581, 2.761683, 32.924068], [5.521581, 2.761683, 40.730666], [2.759581, 0.000317, 21.214171], [2.759581, 0.000317, 29.020769], [2.759581, 0.000317, 36.827367], [2.759581, 0.000317, 44.633965], [0.002419, 2.762317, 29.020769], [0.002419, 2.762317, 36.827367], [0.002419, 2.762317, 44.633965]]}, "structure_after_relaxing_A": {"symbols": ["O", "O", "O", "O", "O", "O", "O", "O", "O", "O", "O", "O", "O", "O", "O", "O", "O", "O", "O", "O", "O", "O", "O", "O", "O", "O", "O", "O", "O", "O", "O", "O", "O", "Sb", "Sb", "Sb", "Sb", "Sb", "Sb", "Sb", "Sb", "Sb", "Sb", "Sb", "Na", "Na", "Na", "Ag", "Ag", "Ag", "Na", "Na", "Ag", "Ag", "Ag", "O", "O", "O", "O", "O", "O", "O", "O", "O", "O", "O", "O", "O", "O", "O", "O", "O", "O", "O", "O", "O", "O", "O", "O", "O", "O", "O", "O", "O", "O", "O", "O", "O", "O", "O", "O", "O", "O", "O", "Ti", "Ti", "Ti", "Ti", "Ti", "Ti", "Ti", "Ti", "Ti", "Ti", "Ti", "Ti", "Ti", "Sr", "Sr", "Sr", "Sr", "Sr", "Sr", "Sr", "Sr", "Sr", "Sr", "Sr", "Sr", "Sr"], "cell": [[5.524, 0.0, 0.0], [0.0, 5.524, 0.0], [0.0, 0.0, 46.585615]], "positions": [[1.426352, 1.35978, 46.291826], [1.222978, 1.535192, 7.327826], [1.220485, 1.536145, 15.030128], [3.918699, 1.166132, 7.998317], [3.911091, 1.153629, 15.689716], [1.372578, 4.131566, 46.323453], [1.605301, 4.357868, 7.430172], [1.612186, 4.362084, 15.174657], [4.301022, 3.988808, 8.100662], [4.307279, 3.981752, 15.819412], [0.454629, 0.104397, 1.954131], [0.468497, 0.134852, 9.642805], [0.433769, 0.191739, 17.347632], [2.38561, 2.766624, 1.928338], [2.297126, 2.795631, 9.642805], [2.327729, 2.727577, 17.35131], [1.211254, 1.542091, 4.237776], [1.222978, 1.535192, 11.957784], [1.191186, 1.57338, 19.683814], [3.912856, 1.148384, 3.582538], [3.918699, 1.166132, 11.287293], [3.86613, 1.098085, 19.108202], [1.615026, 4.364256, 4.144588], [1.605301, 4.357868, 11.855439], [1.656571, 4.402321, 19.426779], [4.326348, 3.966655, 3.457122], [4.301022, 3.988808, 11.184948], [4.337204, 3.953764, 18.912415], [5.049454, 5.382277, 5.79287], [5.055503, 5.389148, 13.499927], [3.226253, 2.725354, 5.784936], [3.226874, 2.728369, 13.499927], [3.076673, 2.813099, 21.206165], [0.019708, 0.004911, 0.037547], [0.0, 0.0, 7.714244], [-0.003492, 0.001268, 15.421001], [2.762, 2.762, 7.714244], [2.765915, 2.755701, 15.424328], [-0.00063, -0.000705, 3.872368], [0.0, 0.0, 11.571366], [0.009118, -0.007798, 19.272953], [2.760856, 2.760592, 3.853728], [2.762, 2.762, 11.571366], [2.770162, 2.757732, 19.279947], [2.801018, 5.421538, 1.899739], [2.799365, 5.371384, 9.642805], [2.786073, 5.380015, 17.346146], [5.519924, 2.728147, 1.85842], [5.503235, 2.658908, 9.642805], [5.521332, 2.663195, 17.350679], [2.722798, 0.158478, 5.78298], [2.724635, 0.152616, 13.499927], [0.020246, 2.86424, 5.784033], [0.020765, 2.865092, 13.499927], [0.009977, 2.803793, 21.41362], [1.392983, 1.328476, 23.098048], [1.380011, 1.382032, 30.884215], [1.368333, 1.386178, 38.679724], [4.128911, 1.343202, 23.327343], [4.142011, 1.379968, 31.060622], [4.135536, 1.375109, 38.873034], [4.1705, 1.428076, 0.126456], [1.384889, 4.115578, 23.129797], [1.381989, 4.144032, 30.884215], [1.378823, 4.152811, 38.682488], [4.091342, 4.162661, 23.39488], [4.143989, 4.141968, 31.060622], [4.146809, 4.142607, 38.875143], [4.09655, 4.200525, 0.150166], [0.152765, 0.002519, 25.134881], [0.123908, 0.000296, 32.924068], [0.146029, 0.009306, 40.735701], [2.609933, 2.714745, 25.137375], [2.638092, 2.762296, 32.924068], [2.612396, 2.764173, 40.720598], [1.403942, 1.341192, 27.199104], [1.380011, 1.382032, 34.963921], [1.370909, 1.389119, 42.791816], [4.167129, 1.383879, 26.995441], [4.142011, 1.379968, 34.787513], [4.137289, 1.388113, 42.556056], [1.363113, 4.104481, 27.173095], [1.381989, 4.144032, 34.963921], [1.370007, 4.154638, 42.783895], [4.124023, 4.143441, 26.976208], [4.143989, 4.141968, 34.787513], [4.138661, 4.153834, 42.547657], [5.289502, 5.376335, 21.205515], [5.392522, 5.508253, 29.029308], [5.400092, 5.523704, 36.827367], [5.304146, 5.526108, 44.640319], [2.89423, 2.761013, 29.029171], [2.885908, 2.761704, 36.827367], [2.954167, 2.783118, 44.622814], [-0.010145, 0.083655, 23.203658], [0.0, 0.0, 30.972418], [0.015541, -0.005027, 38.756568], [2.766821, 2.855332, 23.214601], [2.762, 2.762, 30.972418], [2.773316, 2.755969, 38.794124], [2.749341, 2.753353, 0.064705], [-0.00126, 0.057782, 27.081096], [0.0, 0.0, 34.875717], [0.02181, -0.018291, 42.640749], [2.755772, 2.81641, 27.083489], [2.762, 2.762, 34.875717], [2.792962, 2.742483, 42.712258], [2.754498, 5.576525, 25.15802], [2.764419, 5.523683, 32.924068], [2.776934, 5.515573, 40.718388], [5.520284, 2.812774, 25.111063], [5.521581, 2.761683, 32.924068], [5.533798, 2.753952, 40.720547], [2.756176, 0.061262, 21.384747], [2.76166, 0.015273, 29.033627], [2.759581, 0.000317, 36.827367], [2.768508, -0.020478, 44.589008], [-0.000687, 2.779203, 29.026651], [0.002419, 2.762317, 36.827367], [0.006484, 2.754585, 44.597887]]}}, "run_times": ["r²SCAN relaxation of a strained layer in the DFT code, 2 runs (20 atoms): 45 to 55 s each on 16 vCPUs (Intel Xeon).", "r²SCAN bands and permittivity of a strained layer in the DFT code (20 atoms): 144 s on 16 vCPUs (Intel Xeon).", "r²SCAN, HSE06, dielectric-dependent hybrid and spin–orbit levels of a strained layer in the DFT code, 2 runs (20 atoms): 81 to 150 s each on 16 vCPUs (AMD EPYC).", "r²SCAN relaxation of a strained layer in the DFT code, 2 runs (20 atoms): 23 to 38 s each on 16 vCPUs (AMD EPYC).", "r²SCAN bands and permittivity of a strained layer in the DFT code (20 atoms): 263 s on 16 vCPUs (AMD EPYC).", "r²SCAN relaxation of the superlattice (120 atoms): 545 s on 16 vCPUs (Intel Xeon)."]}